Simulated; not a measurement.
{"formula": "TlGaUCl6", "space_group": "P-31c", "property": "effective masses", "method": {"name": "r²SCAN+U without spin–orbit coupling or phonons, as the bare bands' conductivity masses, averaged over each edge's carriers at 300 K", "program": "The DFT code and BoltzTraP2 26.3.1", "known_error": "We have no test on magnets or on bands as narrow as its electrons', whose masses depend strongly on the functional and the U, and whose real carriers often hop as small polarons."}, "notes": ["A carrier's mass is the harmonic mean over directions.", "The distance to the next band is the least at one k-point, among the states within 0.1 eV of the edge.", "A density-of-states mass is that of one band with both spins which would hold as many carriers.", "The moments are held in their order, which a real crystal may have lost at 300 K. Another order, even of nearly the same energy, can halve or double a heavy mass.", "Values are capped at 50 mₑ. A heavier mass is only rough, and the interpolation's noise can make it far too light.", "These masses can depend strongly on the U, and with the same U two codes differed by a quarter in one of our tests. Real carriers in such a crystal may hop as small polarons, which are left out.", "In reality an actinide's 5f bands are much changed by spin–orbit coupling and by correlation, which are left out, so the figures for any edge that is made of them are only a rough guide.", "The remaining notes are on the crystal's structure and ground state.", "The ground state's moments on uranium are the spins alone, without the orbital moments that spin–orbit coupling brings. The real moments on uranium, and their order, may be quite different, or they may vanish.", "In our tests on UO₂, CeO₂ and CeF₃, the gap in r²SCAN+U was about 1 to 3 eV too narrow (against the measured gaps in Chen and Kaltsoyannis, J. Phys. Chem. C 126, 11426, 2022; Lukens et al., Chemical Science, 2023; and Itoh et al., Journal of Luminescence, 2009).", "With spin–orbit coupling a gap in r²SCAN+U is usually too narrow, so it needn't be nearer the real one than the gap without.", "r²SCAN+U can choose the wrong magnetic order, or give one to a crystal that really has none."], "caution": "Some of these results are doubtful; see the notes after them.", "values": {"electron_mass_mₑ": 43, "electron_masses_by_direction_mₑ": {"in the ab plane": "over 50", "along c": 30}, "electron_density_of_states_mass_mₑ": 14, "effective_density_of_conduction_states_at_300_K_per_cm3": 1.4e+21, "conduction_bottom_at": "M", "distance_to_the_next_conduction_band_of_its_spin_eV": 0.0, "distance_to_the_conduction_bottom_of_the_other_spin_eV": 0.91, "hole_mass_mₑ": 1.5, "hole_masses_by_direction_mₑ": {"in the ab plane": 1.2, "along c": 2.2}, "hole_density_of_states_mass_mₑ": 0.9, "effective_density_of_valence_states_at_300_K_per_cm3": 2.1e+19, "valence_top_at": "Γ", "distance_to_the_next_valence_band_of_its_spin_eV": 0.02, "distance_to_the_valence_top_of_the_other_spin_eV": 0.59}, "structure": {"cell": {"a": 7.46, "c": 12.837}, "sites": [["Tl", "2b", 0, 0, 0], ["Ga", "2c", "1/3", "2/3", 0.25], ["U", "2d", "2/3", "1/3", 0.25], ["Cl", "12i", 0.0356, 0.384, 0.6324]], "relaxed_in": "r²SCAN+U (U = 1 eV on uranium)", "starting_structure": "a calculated one from the Alexandria database"}, "ground_state": {"method": "r²SCAN+U", "program": "dft", "energy_above_hull_meV_per_atom": 122, "magnetic_order": "ferromagnetic", "kind_of_order_is_decided_in_this_method": false}, "notes_on_the_results": {"notes": ["Electrons, whose edge lies at M: 53 mₑ in the ab plane and 30.5 along c, with a harmonic mean of 42.6. Their density-of-states mass, that of one band with both spins which would hold as many carriers as all their valleys do, is 14.3 mₑ. At the edge's own wavevector, the next band of its spin lies 0.03 eV higher. Among the states within 0.1 eV of the edge, that vertical distance falls to zero. The other spin's edge lies about 0.91 eV higher.", "The gap of these bands, 1.49 eV, is well under HSE06's, 2.70, so their edges may be other states than the real ones, or have other shapes.", "The remaining notes are on the crystal's structure and ground state.", "The magnetic order is undecided, since the lowest states are too close to rank with confidence. The spins lie 7.5 Å or more apart and hardly couple, so they would be paramagnetic at all but the lowest temperatures.", "The gap depends on the order: in r²SCAN+U and on the same k-points, another state, with opposed spins and no net moment, has a gap that is 0.13 eV wider."]}, "run_times": {"this_property": ["r²SCAN+U single point with band energies, 5 runs (18 atoms, 75 k-points, spin-polarised): from 18 s (bands at 26 k-points) to 5.3 min (bands at 320 k-points) on 16 vCPUs, summing to 7.7 min.", "BoltzTraP2, band interpolation and Boltzmann transport (18 atoms, 8 bands, 86 irreducible k-points): 4 s on 4 vCPUs (Intel Xeon).", "Together these used 2.0 vCPU-hours."]}}